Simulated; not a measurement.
{"formula": "BeO", "space_group": "P6_3mc", "property": "a dopant's or impurity's charge states, levels and formation energy", "of": {"defect": "interstitial Pt"}, "series": ["Guests between the atoms in BeO (P6_3mc)", "Pt between the atoms in different crystals"], "results": {"r²SCAN": {"method": {"name": "r²SCAN supercell at one k-point, searched from several starting structures in PBEsol, corrected for its size, and set against HSE06's band edges, with the energies of the states that are stable or nearly so from a larger supercell of 224 atoms", "program": "VASP 6.6.1 for the supercells and the alignment of the band edges, and our DFT code for the host's permittivities, gap in HSE06 and competing phases, with our own scripts for the search, the relaxations and the size correction", "known_error": "As it's run here, against 10 measured levels of interstitials (all in Si or Ge), this method was 0.08 eV off on average, or 7% of the gap (18% at worst), where guessing mid-gap is 27% off. Any that it didn't find in the gap (2) count as at its edge. That passed our mark. As it's run here, against 33 measured levels of 4d and 5d metals on a site (21 in Si or Ge), this method was 0.18 eV off on average, or 14% of the gap (35% at worst), and mostly too high, where guessing mid-gap is 26% off. Any that it didn't find in the gap (5) count as at its edge. That passed our mark. The tests of the method as it's run here weren't blind: the calculation, and our rules for which values count, were refined after results on those cases had been seen, though nothing was fitted to them. Formation energies were checked only for 8 interstitial 3d metals in Si, and were 0.43 eV (16%) from measured ones on average, and mostly too low.", "formation_energies": "They are VASP's, all lowered by 0.16 eV, which is our DFT code's difference from it on single points at a charge of 0, each with its own elements. That is because VASP's PAW files here are lighter. At a charge of −4 the shifted energy still lies about 0.15 eV above our DFT code's."}, "values": {"host_band_gap_in_HSE06_eV": 9.56, "stable_charges": [4, 3, 2, 1, 0, -2, -4], "further_charges_may_be_stable": true, "transition_levels": [{"charges": "+4/+3", "above_valence_band_eV": 2.0, "below_conduction_band_eV": 7.56}, {"charges": "+3/+2", "above_valence_band_eV": 2.27, "below_conduction_band_eV": 7.29}, {"charges": "+2/+1", "above_valence_band_eV": 2.77, "below_conduction_band_eV": 6.8}, {"charges": "+1/0", "above_valence_band_eV": 3.6, "below_conduction_band_eV": 5.97}, {"charges": "0/-2", "above_valence_band_eV": 6.86, "below_conduction_band_eV": 2.71}, {"charges": "-2/-4", "above_valence_band_eV": 8.88, "below_conduction_band_eV": 0.68}], "formation_energy_with_fermi_level_at_valence_band_top_eV": {"+4": 1.26, "+3": 3.27, "+2": 5.54, "+1": 8.31, "0": 11.91, "-2": 25.62, "-3": 34.59, "-4": 43.39}, "formation_energy_with_fermi_level_in_mid_gap_eV": 11.91, "growth_for_these_energies": {"favours_the_defect": "most", "chemical_potentials_from_elements_at_0_K_eV": {"Pt": 0.0}, "in_equilibrium_with": ["elemental Pt"]}, "unpaired_electrons": {"+4": 0, "+3": 1, "+2": 0, "+1": 1, "0": 0, "-2": 0, "-4": 0}, "capture_of_a_carrier": {"charge_before": 1, "captures": "electron", "zero_phonon_line_eV": 5.97, "relaxation_energy_eV": 1.15, "mean_phonon_energy_meV": 104, "huang_rhys_factor": 11.0, "classical_barrier_to_nonradiative_capture_eV": 5.07, "emission_peak_if_radiative_eV": 4.82, "emission_width_at_300_K_eV": 0.83}}, "bader_charges": {"method": "Bader's partition of r²SCAN's density in our DFT code, on VASP's structures and spins, in units of e. They are usually much smaller than formal charges.", "by_the_cell's_charge": {"+4": {"guest": 1.5, "nearest_neighbours": [{"element": "Be", "count": 3, "mean_charge": 1.75, "in_the_perfect_crystal": 1.76}, {"element": "O", "count": 6, "mean_charge": -1.44, "in_the_perfect_crystal": -1.76}]}, "+3": {"guest": 1.1, "nearest_neighbours": [{"element": "Be", "count": 3, "mean_charge": 1.75, "in_the_perfect_crystal": 1.76}, {"element": "O", "count": 6, "mean_charge": -1.51, "in_the_perfect_crystal": -1.76}]}, "+1": {"guest": 0.18, "nearest_neighbours": [{"element": "Be", "count": 2, "mean_charge": 1.73, "in_the_perfect_crystal": 1.76}, {"element": "O", "count": 2, "mean_charge": -1.5, "in_the_perfect_crystal": -1.76}]}, "0": {"guest": -0.39, "nearest_neighbours": [{"element": "Be", "count": 2, "mean_charge": 1.73, "in_the_perfect_crystal": 1.76}, {"element": "O", "count": 2, "mean_charge": -1.54, "in_the_perfect_crystal": -1.76}]}, "−2": {"guest": -1.67, "nearest_neighbours": [{"element": "Be", "count": 4, "mean_charge": 1.71, "in_the_perfect_crystal": 1.76}, {"element": "O", "count": 1, "mean_charge": -1.65, "in_the_perfect_crystal": -1.76}]}, "−4": {"guest": -3.06, "nearest_neighbours": [{"element": "Be", "count": 6, "mean_charge": 1.71, "in_the_perfect_crystal": 1.76}, {"element": "O", "count": 1, "mean_charge": -1.64, "in_the_perfect_crystal": -1.76}]}}}, "second_code": {"method": "Our DFT code repeated the stable states in r²SCAN as single points on VASP's structures and spins, with its own PAW files and its own energies of the elements. It then searched each for a lower electronic state, with the spin free and the atoms held. The structures, the band edges, any change in a larger supercell and any hydrogen-like estimate are taken from the first calculation, so those aren't checked.", "levels_above_valence_band": {"(+4/+3)": {"VASP_eV": 2.0, "dft_eV": 2.03, "difference_as_percent_of_the_gap": 0.3}, "(+3/+2)": {"VASP_eV": 2.27, "dft_eV": 2.32, "difference_as_percent_of_the_gap": 0.4}, "(+2/+1)": {"VASP_eV": 2.77, "dft_eV": 2.75, "difference_as_percent_of_the_gap": -0.2}, "(+1/0)": {"VASP_eV": 3.6, "dft_eV": 3.58, "difference_as_percent_of_the_gap": -0.1}, "(0/−2)": {"VASP_eV": 6.86, "dft_eV": 6.84, "difference_as_percent_of_the_gap": -0.2}, "(−2/−4)": {"VASP_eV": 8.88, "dft_eV": 8.84, "difference_as_percent_of_the_gap": -0.5}}, "formation_energy_from_the_elements_in_mid_gap": {"VASP_eV": 12.07, "dft_eV": 11.91, "difference_as_percent": -1.3}, "search_by_charge": {"+4": "It found no state more than 0.05 eV lower.", "+3": "It found no state more than 0.05 eV lower.", "+2": "It found no state more than 0.05 eV lower.", "+1": "It found no state more than 0.05 eV lower.", "0": "It found no state more than 0.05 eV lower.", "−2": "It found no state more than 0.05 eV lower.", "−4": "It found no state more than 0.05 eV lower."}}, "g0w0": {"method": "Our DFT code ran G₀W₀ from r²SCAN, without spin–orbit coupling, on the host's own cell, with a k-mesh of 5×5×3, and on the defect's closed shells, with the supercell's 104 sites and one k-point. A closed shell's quasiparticle gives the level with the atoms held, and our own code corrects that for the cell's size, taking its charge as a point. VASP's energy of the relaxation that follows is added where an electron leaves, and subtracted where one arrives. A level that takes several electrons at once is the mean of its steps. These levels weren't converged in the cell's size or checked against measurements, and a d or f level can depend strongly on the functional from which G₀W₀ starts.", "host's_gap_eV": 11.27, "levels": {"(+4/+3)": {"r²SCAN's_level_as_percent_of_HSE06's_gap": 21, "G₀W₀'s_level_above_its_valence_band_eV": 2.48, "as_percent_of_its_gap": 22, "steps": [{"from_charge": 4, "to_charge": 3, "G₀W₀'s_level_with_the_atoms_held_eV": 3.83, "r²SCAN's_relaxation_energy_eV": 1.41, "change_in_a_larger_supercell_eV": 0.07}]}, "(+3/+2)": {"r²SCAN's_level_as_percent_of_HSE06's_gap": 24, "G₀W₀'s_level_above_its_valence_band_eV": 2.85, "as_percent_of_its_gap": 25, "steps": [{"from_charge": 2, "to_charge": 3, "G₀W₀'s_level_with_the_atoms_held_eV": 0.74}]}, "(+2/+1)": {"r²SCAN's_level_as_percent_of_HSE06's_gap": 29, "G₀W₀'s_level_above_its_valence_band_eV": 3.37, "as_percent_of_its_gap": 30, "steps": [{"from_charge": 2, "to_charge": 1, "G₀W₀'s_level_with_the_atoms_held_eV": 5.32, "further_fall_to_the_orientation_as_found_eV": 0.06, "note": "That relaxation is to the final state as relaxed again from its copy nearest the initial structure. The further fall is probably an artefact of this supercell and its k-point. It enters the level as a relaxation does, since the larger supercell's change counts from the orientation as found.", "change_in_a_larger_supercell_eV": -0.08}]}, "(+1/0)": {"r²SCAN's_level_as_percent_of_HSE06's_gap": 38, "G₀W₀'s_level_above_its_valence_band_eV": 4.27, "as_percent_of_its_gap": 38, "steps": [{"from_charge": 0, "to_charge": 1, "G₀W₀'s_level_with_the_atoms_held_eV": 3.2, "r²SCAN's_relaxation_energy_eV": 1.01, "change_in_a_larger_supercell_eV": 0.06}]}, "(0/−2)": {"r²SCAN's_level_as_percent_of_HSE06's_gap": 72, "G₀W₀'s_level_above_its_valence_band_eV": 7.65, "as_percent_of_its_gap": 68, "steps": [{"from_charge": 0, "to_charge": -1, "G₀W₀'s_level_with_the_atoms_held_eV": 10.48, "r²SCAN's_relaxation_energy_eV": 1.44, "change_in_a_larger_supercell_eV": -0.13}, {"from_charge": -2, "to_charge": -1, "G₀W₀'s_level_with_the_atoms_held_eV": 5.43, "doubt": "Relaxed from its copy nearest the initial structure, the final state lies 0.09 eV higher in this supercell, so the relaxation energy is unsure by at least that difference.", "change_in_a_larger_supercell_eV": -0.21}]}, "(−2/−4)": {"r²SCAN's_level_as_percent_of_HSE06's_gap": 93, "G₀W₀'s_level_above_its_valence_band_eV": 9.74, "as_percent_of_its_gap": 86, "steps": [{"from_charge": -2, "to_charge": -3, "G₀W₀'s_level_with_the_atoms_held_eV": 11.63, "change_in_a_larger_supercell_eV": -0.1}, {"from_charge": -4, "to_charge": -3, "G₀W₀'s_level_with_the_atoms_held_eV": 8.21, "change_in_a_larger_supercell_eV": -0.22}]}}}}, "HSE06": {"method": {"name": "HSE06 supercell at one k-point, with the atoms relaxed from where r²SCAN left them after a search in PBEsol, and corrected for its size, with r²SCAN's changes of energy in a larger supercell of 224 atoms", "program": "Our DFT code, after the semilocal runs in VASP 6.6.1, with our own scripts for the search, the relaxations and the size correction", "known_error": "As it's run here, against 9 measured levels of interstitials (all in Si or Ge), this method was 0.13 eV off on average, or 12% of the gap (28% at worst), where guessing mid-gap is 26% off. Any that it didn't find in the gap (2) count as at its edge. That missed our pass mark, since it lacked over a fifth of the levels. It gave no value for 1 more. As it's run here, against 33 measured levels of 4d and 5d metals on a site (21 in Si or Ge), this method was 0.12 eV off on average, or 10% of the gap (32% at worst), and mostly too high, where guessing mid-gap is 26% off. Any that it didn't find in the gap (6) count as at its edge. That passed our mark. The tests of the method as it's run here weren't blind: the calculation, and our rules for which values count, were refined after results on those cases had been seen, though nothing was fitted to them."}, "values": {"host_band_gap_eV": 9.56, "stable_charges": [4, 3, 2, 1, 0, -2, -4], "further_charges_may_be_stable": true, "transition_levels": [{"charges": "+4/+3", "above_valence_band_eV": 1.91, "below_conduction_band_eV": 7.65}, {"charges": "+3/+2", "above_valence_band_eV": 2.22, "below_conduction_band_eV": 7.34}, {"charges": "+2/+1", "above_valence_band_eV": 2.67, "below_conduction_band_eV": 6.89}, {"charges": "+1/0", "above_valence_band_eV": 3.49, "below_conduction_band_eV": 6.07}, {"charges": "0/-2", "above_valence_band_eV": 6.8, "below_conduction_band_eV": 2.77}, {"charges": "-2/-4", "above_valence_band_eV": 8.61, "below_conduction_band_eV": 0.95}], "capture_of_a_carrier": {"charge_before": 1, "captures": "electron", "zero_phonon_line_eV": 6.07, "relaxation_energy_eV": 1.18, "mean_phonon_energy_meV": 102, "huang_rhys_factor": 11.6, "classical_barrier_to_nonradiative_capture_eV": 5.09, "emission_peak_if_radiative_eV": 4.9, "emission_width_at_300_K_eV": 0.83}}}, "DD-RSH-CAM": {"method": {"name": "DD-RSH-CAM supercell at one k-point, with the atoms relaxed from where r²SCAN left them after a search in PBEsol, and corrected for its size, with r²SCAN's changes of energy in a larger supercell of 224 atoms", "program": "Our DFT code, after the semilocal runs in VASP 6.6.1, with our own scripts for the search, the relaxations and the size correction", "known_error": "As it's run here, against 9 measured levels of interstitials (all in Si or Ge), this method was 0.23 eV off on average, or 20% of the gap (54% at worst), and mostly too high, where guessing mid-gap is 26% off. Any that it didn't find in the gap (2) count as at its edge. That missed our pass mark, since it lacked over a fifth of the levels. It gave no value for 1 more. As it's run here, against 31 measured levels of 4d and 5d metals on a site (21 in Si or Ge), this method was 0.17 eV off on average, or 13% of the gap (32% at worst), and mostly too high, where guessing mid-gap is 25% off. Any that it didn't find in the gap (6) count as at its edge. That passed our mark. It gave no value for 2 more. The tests of the method as it's run here weren't blind: the calculation, and our rules for which values count, were refined after results on those cases had been seen, though nothing was fitted to them."}, "values": {"host_band_gap_eV": 11.66, "stable_charges": [4, 3, 2, 1, 0, -2, -4], "further_charges_may_be_stable": true, "transition_levels": [{"charges": "+4/+3", "above_valence_band_eV": 3.12, "below_conduction_band_eV": 8.54}, {"charges": "+3/+2", "above_valence_band_eV": 3.67, "below_conduction_band_eV": 7.99}, {"charges": "+2/+1", "above_valence_band_eV": 4.0, "below_conduction_band_eV": 7.66}, {"charges": "+1/0", "above_valence_band_eV": 4.98, "below_conduction_band_eV": 6.68}, {"charges": "0/-2", "above_valence_band_eV": 8.27, "below_conduction_band_eV": 3.4}, {"charges": "-2/-4", "above_valence_band_eV": 10.07, "below_conduction_band_eV": 1.59}], "capture_of_a_carrier": {"charge_before": 1, "captures": "electron", "zero_phonon_line_eV": 6.68, "relaxation_energy_eV": 1.25, "mean_phonon_energy_meV": 104, "huang_rhys_factor": 12.0, "classical_barrier_to_nonradiative_capture_eV": 5.92, "emission_peak_if_radiative_eV": 5.44, "emission_width_at_300_K_eV": 0.86}}}}, "formation_energy_from_the_elements_in_mid_gap": {"about": "The guest comes from its element at 0 K, and any atom that it replaces returns to its own, so no compound limits their chemical potentials. The Fermi level is in the middle of HSE06's gap, and each method has its own lowest charge there. The elements have r²SCAN's structures and magnetic orders in each method, but for weak moments and moves worth under 0.05 eV, and any change that r²SCAN found in a larger supercell is added in each. Unless it's noted otherwise, the r²SCAN and rev-vdW-DF2 values are VASP's, shifted by our DFT code's difference from it on single points in r²SCAN. The HSE06 value comes from the same code and supercells as its levels, with no dispersion forces. The rev-vdW-DF2 value comes from single points in VASP on r²SCAN's structures and spins, at each charge within 0.5 eV of the lowest in r²SCAN. HSE06's and rev-vdW-DF2's formation energies haven't been checked against measurements. HSE06's value rests on elemental Pt, and a hybrid is poorly suited to a metal with partly filled d bands.", "r²SCAN": {"program": "VASP, shifted towards our DFT code", "charge": 0, "energy_eV": 11.91}, "HSE06": {"program": "our DFT code", "charge": 0, "energy_eV": 11.42, "by_charge_with_fermi_level_at_valence_band_top_eV": {"+4": 1.12, "+3": 3.03, "+2": 5.26, "+1": 7.93, "0": 11.42, "−2": 25.01, "−4": 42.23}}, "rev-vdW-DF2": {"program": "VASP, shifted towards our DFT code", "charge": 0, "energy_eV": 11.9}, "agreement": {"on_the_sign": "they agree", "spread_eV": 0.49, "spread_as_percent_of_the_mean_size": 4}}, "explaining_quantities": {"about": "These are for the first supercell, and the charges that came out stable, except those whose energy is only an estimate. Each functional relaxes from the last one's structure, and stops once it's predicted to gain under 8 meV more (16 in r²SCAN, after its first step), so distances may be a few hundredths of an Å off its own minimum, or still the last one's. One k-point can split bonds that should be equal, by as much as 6% for a soft centre in a narrow gap, and so a splitting of that size doesn't show a real distortion. A guest's move off its site may be false too. Orbitals are Kohn–Sham ones at the supercell's one k-point, which misses the band edges, and count from that functional's own valence-band top with no correction for the cell's charge, so they aren't transition levels. The nearest atoms needn't all be bonded.", "host_band_edges_on_r²SCAN's_structure_with_the_mean_potentials_aligned": {"r²SCAN": {"valence_band_top_eV": 0.0, "conduction_band_bottom_eV": 8.57}, "HSE06": {"valence_band_top_eV": -0.89, "conduction_band_bottom_eV": 8.67}}, "host_static_permittivity_in_r²SCAN_principal_values": [6.7, 6.7, 7.5], "r²SCAN": {"moments_and_shares": "within VASP's atomic spheres", "by_charge": {"+4": {"nearest_atoms_Å": {"O": [1.95, 1.96, 1.96, 1.98, 2.02, 2.04], "Be": [2.34, 2.35, 2.36]}, "largest_move_of_a_host_atom_Å": 1.02, "the_cell's_moment_μB": 0, "highest_filled_orbital": {"eV": -0.19, "percent_on_the_guest": 23}, "lowest_empty_orbital": {"eV": 3.21, "percent_on_the_guest": 55}}, "+3": {"nearest_atoms_Å": {"O": [1.98, 1.98, 2.04, 2.05, 2.12, 2.23], "Be": [2.29, 2.29, 2.3, 2.44, 2.44, 2.45]}, "largest_move_of_a_host_atom_Å": 0.95, "the_cell's_moment_μB": 1, "moment_on_the_guest_μB": 0.56, "highest_filled_orbital": {"eV": 2.15, "percent_on_the_guest": 52}, "lowest_empty_orbital": {"eV": 3.44, "percent_on_the_guest": 57}}, "+1": {"nearest_atoms_Å": {"O": [1.89, 1.95], "Be": [2.06, 2.18]}, "largest_move_of_a_host_atom_Å": 1.16, "the_cell's_moment_μB": 1, "moment_on_the_guest_μB": 0.62, "highest_filled_orbital": {"eV": 2.15, "percent_on_the_guest": 60}, "lowest_empty_orbital": {"eV": 3.08, "percent_on_the_guest": 66}}, "0": {"nearest_atoms_Å": {"O": [1.91, 2.0], "Be": [2.02, 2.09]}, "largest_move_of_a_host_atom_Å": 1.09, "the_cell's_moment_μB": 0, "highest_filled_orbital": {"eV": 2.87, "percent_on_the_guest": 68}, "lowest_empty_orbital": {"eV": 7.8, "percent_on_the_guest": 36}}}}, "HSE06": {"moments_and_shares": "Hirshfeld's and Voronoi's, in our DFT code", "by_charge": {"+4": {"nearest_atoms_Å": {"O": [1.94, 1.94, 1.96, 1.97, 2.01, 2.01], "Be": [2.34, 2.37, 2.37]}, "largest_move_of_a_host_atom_Å": 1.02, "the_cell's_moment_μB": 0, "highest_filled_orbital": {"eV": -0.23, "percent_on_the_guest": 16}, "lowest_empty_orbital": {"eV": 4.8, "percent_on_the_guest": 49}}, "+3": {"nearest_atoms_Å": {"O": [1.96, 1.97, 2.02, 2.02, 2.11, 2.22], "Be": [2.29, 2.3, 2.31, 2.44, 2.44, 2.44]}, "largest_move_of_a_host_atom_Å": 0.96, "the_cell's_moment_μB": 1, "moment_on_the_guest_μB": 0.56, "highest_filled_orbital": {"eV": 2.19, "percent_on_the_guest": 44}, "lowest_empty_orbital": {"eV": 4.93, "percent_on_the_guest": 53}}, "+1": {"nearest_atoms_Å": {"O": [1.89, 1.96], "Be": [2.05, 2.19]}, "largest_move_of_a_host_atom_Å": 1.16, "the_cell's_moment_μB": 1, "moment_on_the_guest_μB": 0.6, "highest_filled_orbital": {"eV": 2.4, "percent_on_the_guest": 47}, "lowest_empty_orbital": {"eV": 4.43, "percent_on_the_guest": 53}}, "0": {"nearest_atoms_Å": {"O": [1.9, 1.98], "Be": [2.03, 2.09]}, "largest_move_of_a_host_atom_Å": 1.1, "the_cell's_moment_μB": 0, "highest_filled_orbital": {"eV": 3.06, "percent_on_the_guest": 54}, "lowest_empty_orbital": {"eV": 8.86, "percent_on_the_guest": 15}}}}, "DD-RSH-CAM": {"moments_and_shares": "Hirshfeld's and Voronoi's, in our DFT code", "by_charge": {"+4": {"nearest_atoms_Å": {"O": [1.93, 1.93, 1.94, 1.95, 2.0, 2.0], "Be": [2.35, 2.37, 2.37]}, "largest_move_of_a_host_atom_Å": 1.02, "the_cell's_moment_μB": 0, "highest_filled_orbital": {"eV": -0.29, "percent_on_the_guest": 14}, "lowest_empty_orbital": {"eV": 7.33, "percent_on_the_guest": 50}}, "+3": {"nearest_atoms_Å": {"O": [1.95, 1.96, 2.02, 2.02, 2.1, 2.2], "Be": [2.31, 2.32, 2.33, 2.42, 2.44, 2.44]}, "largest_move_of_a_host_atom_Å": 0.97, "the_cell's_moment_μB": 1, "moment_on_the_guest_μB": 0.59, "highest_filled_orbital": {"eV": 2.14, "percent_on_the_guest": 42}, "lowest_empty_orbital": {"eV": 7.53, "percent_on_the_guest": 53}}, "+1": {"nearest_atoms_Å": {"O": [1.87, 1.95], "Be": [2.07, 2.18]}, "largest_move_of_a_host_atom_Å": 1.16, "the_cell's_moment_μB": 1, "moment_on_the_guest_μB": 0.65, "highest_filled_orbital": {"eV": 2.71, "percent_on_the_guest": 48}, "lowest_empty_orbital": {"eV": 6.91, "percent_on_the_guest": 54}}, "0": {"nearest_atoms_Å": {"O": [1.89, 1.97], "Be": [2.03, 2.1]}, "largest_move_of_a_host_atom_Å": 1.09, "the_cell's_moment_μB": 0, "highest_filled_orbital": {"eV": 3.56, "percent_on_the_guest": 55}, "lowest_empty_orbital": {"eV": 11.19, "percent_on_the_guest": 14}}}}}, "structure": {"host": {"relaxed_in": "r²SCAN", "relaxed_by": "our DFT code", "cell": {"a": 2.691, "c": 4.371}, "sites": [["Be", "2b", "1/3", "2/3", 0], ["O", "2b", "1/3", "2/3", 0.3777]], "starting_structure": "a measured one from the Crystallography Open Database"}, "defect_in_r²SCAN": {"supercell_vectors_Å": [[6.727, 6.991, 0.0], [-2.691, 9.321, 0.0], [4.036, 2.33, 8.741]], "the_16_nearest_atoms_from_the_guest_by_charge_Å": {"+4": [["O", 0.0, 1.48, 1.28], ["O", 1.28, -0.75, 1.29], ["O", -1.3, -0.75, 1.26], ["O", 1.36, 0.78, -1.21], ["O", 0.0, -1.57, -1.28], ["O", -1.36, 0.79, -1.29], ["Be", -1.49, -0.86, -1.58], ["Be", 1.51, -0.78, -1.63], ["Be", 0.09, 1.7, -1.63], ["Be", -0.01, -1.68, 1.78], ["Be", -1.46, 0.83, 1.78], ["Be", 1.44, 0.83, 1.8], ["Be", 2.73, 1.56, -0.58], ["Be", 0.0, -3.17, -0.59], ["Be", -2.74, 1.59, -0.6], ["O", -2.68, 1.55, 1.03]], "+3": [["O", 0.02, 1.49, 1.3], ["O", -1.29, -0.75, 1.3], ["O", -0.02, -1.59, -1.29], ["O", 1.36, 0.82, -1.29], ["O", 1.38, -0.79, 1.4], ["O", -1.49, 0.88, -1.41], ["Be", 1.47, -0.84, -1.54], ["Be", -1.5, -0.77, -1.54], ["Be", -0.07, 1.71, -1.54], ["Be", -1.44, 0.84, 1.78], ["Be", 0.05, -1.65, 1.8], ["Be", 1.45, 0.79, 1.81], ["Be", -0.01, -3.15, -0.57], ["Be", 2.73, 1.59, -0.57], ["Be", -2.76, 1.61, -0.61], ["O", -2.67, 1.56, 1.03]], "+2": [["O", 0.71, -0.44, 1.7], ["O", -1.23, 0.72, -1.29], ["O", 0.55, -1.82, -0.97], ["Be", -0.94, 0.41, 1.97], ["O", -0.71, 1.83, 1.1], ["Be", 1.76, -0.88, -1.19], ["Be", -2.32, -0.27, -0.48], ["Be", -0.88, 2.15, -0.61], ["O", 2.18, 0.56, -1.12], ["O", -2.23, -0.31, 1.25], ["Be", 1.99, 0.47, 1.87], ["Be", -0.88, -2.6, -0.4], ["Be", 0.58, -1.98, 1.91], ["Be", 1.93, 2.06, -0.46], ["Be", -0.89, 0.54, -2.8], ["O", -2.18, -1.8, -0.98]], "+1": [["O", -0.9, -0.51, 1.58], ["O", 1.18, 0.68, -1.39], ["Be", -0.98, -0.55, -1.72], ["Be", 1.19, 0.69, 1.68], ["Be", 2.32, -0.29, -0.72], ["Be", 0.92, 2.15, -0.73], ["O", -0.6, -2.02, -1.37], ["O", 0.91, 2.12, 1.0], ["O", 2.29, -0.28, 1.01], ["O", -2.07, 0.51, -1.38], ["Be", -0.6, -2.01, 1.65], ["Be", -2.05, 0.49, 1.65], ["Be", -1.86, 2.03, -0.69], ["Be", 0.81, -2.64, -0.68], ["O", -1.85, 2.0, 0.97], ["O", 0.78, -2.62, 0.98]], "0": [["O", -0.9, -0.52, 1.6], ["O", 1.2, 0.68, -1.44], ["Be", -0.9, -0.52, -1.73], ["Be", 1.25, 0.72, 1.51], ["Be", 2.32, -0.27, -0.76], ["Be", 0.95, 2.15, -0.77], ["Be", -0.54, -2.0, 1.55], ["Be", -2.0, 0.54, 1.56], ["O", -2.04, 0.54, -1.5], ["O", -0.57, -2.04, -1.5], ["O", 2.41, -0.26, 0.95], ["O", 1.0, 2.21, 0.94], ["Be", -1.79, 2.02, -0.76], ["Be", 0.83, -2.58, -0.76], ["O", -1.81, 2.05, 0.91], ["O", 0.85, -2.62, 0.9]], "-2": [["Be", -1.55, -1.0, 0.81], ["Be", 1.69, -0.88, 0.67], ["Be", 0.12, 1.91, 0.68], ["Be", 0.1, -0.01, -2.05], ["O", -1.84, 0.8, -0.86], ["Be", 0.14, -0.01, 2.7], ["O", -1.32, -2.4, 0.01], ["O", 0.12, 1.59, -2.29], ["O", 0.11, 1.62, 2.29], ["O", -1.21, -0.86, 2.39], ["O", 1.51, -2.4, 0.01], ["O", -1.24, -0.86, -2.42], ["O", 1.51, 2.41, 0.01], ["O", 1.5, -0.8, -2.28], ["O", -1.14, 2.62, 0.13], ["Be", -2.47, 1.41, 0.41]], "-4": [["Be", 1.67, -0.8, 0.79], ["Be", -1.53, -0.9, 1.01], ["Be", 0.09, -0.02, -2.07], ["Be", 0.07, 1.91, 0.86], ["O", -1.83, 0.87, -0.75], ["Be", 0.12, 0.17, 2.21], ["Be", 1.03, -1.76, -1.24], ["Be", -1.05, -1.9, -1.38], ["O", -1.36, -2.34, 0.27], ["O", 0.13, 1.67, -2.14], ["O", 1.54, -2.35, 0.22], ["O", 1.62, -0.64, -2.28], ["O", -1.36, -0.69, -2.44], ["Be", -2.41, 1.49, 0.55], ["O", 1.5, 2.49, 0.16], ["Be", -1.3, 2.22, -1.38]]}}}, "notes": {"on all the methods": ["Charges from +4 to −4 were calculated, in a supercell of 104 atoms whose images lie 9.7 Å apart. There, at one mean-value k-point, away from Γ, VASP relaxed 249 defect structures with PBEsol, and then, with r²SCAN, the best at each charge that the defect held. A relaxation stops, often at its first step in the second functional, once it is predicted to gain under 4 meV more in the first or 8 meV in the second (16 after its first step), and that gain is counted. One that runs out of steps may have up to 50 meV left. The size correction (after Kumagai and Oba) uses a static permittivity of 6.7 to 7.5 by axis. Of the structures in PBEsol, 192 began from random places, at charges of +4, +3, +2, +1, 0, −2, −3 and −4, and four of these came to no usable end. An earlier best structure at each such charge was also relaxed further in PBEsol, towards a tolerance of 0.2 meV. Where PBEsol left other forms near the best there, the lowest few were relaxed in r²SCAN too. Last, nine in PBEsol began from the best structure of a nearby charge. That stage, with its finds carried to nearby charges, lowered the first supercell's own state by 0.07 eV at +2, 0.26 eV at +1, 0.05 eV at 0, 0.60 eV at −3 and 0.44 eV at −4. Since the first supercell's size can decide between close structures, one more of them, at a charge of −2, was relaxed in r²SCAN in a larger one too. No clearly lower state came of that.", "No charge more positive than +4 was calculated, though it may reach one, so a level may be missing, and the formation energy too high.", "Only its likeliest places and some random ones were calculated, so a lower one may have been missed.", "A guest that takes a host atom's site, and leaves that atom between the others, can count as this defect too, but the search often misses such forms. The values aren't compared with those of the two as separate defects, which may cost less.", "At a charge of −2 and −4 it has in effect taken one O's site in the first supercell, so the atom without a site is the host's.", "Only the nearest neighbours are listed, so longer bonds may be left out.", "Every value leaves out spin–orbit coupling, which in r²SCAN hardly changes the host's gap. It is strong in the 5d shell of Pt, so any level or spin that involves that shell is less sure.", "The host was relaxed with its symmetry kept. On a coarser k-mesh that both codes took, VASP's gap with the supercell's PAW files differs from our DFT code's in HSE06 by +0.000 eV (+0.0%), and in DD-RSH-CAM by −0.006 eV (−0.1%).", "DD-RSH-CAM's share of exact exchange comes from the electronic permittivity in r²SCAN, and wasn't made self-consistent.", "The search can still miss a lower structure. In 91 settled defects of a random sample, twelve further random starting structures at each charge that they held lowered the least energy at some Fermi level by over 0.1 eV in 11, in r²SCAN's first supercell. The median of those falls was 0.4 eV (17% of the gap), and the largest 1.9 eV. Counting unstable charges too, 27 of 424 states fell by over 0.1 eV. This record's search had one more round than was tested there, and how often that still misses a structure wasn't measured.", "At a charge of +2, +1, 0 and −4, the search's last stage replaced its earlier state, for a gain of under 0.5 eV. That earlier state could still be the lower in a larger supercell or a hybrid.", "To scale any error here, 0.1 eV is 1% of this crystal's gap in HSE06. The tests and other runs of ours that the methods' notes cite mostly used earlier builds of the programs."], "on r²SCAN": ["Aligned by the mean electrostatic potential, HSE06's valence-band top lies 0.89 eV below r²SCAN's, and its conduction-band bottom 0.10 eV above r²SCAN's, whose gap is 8.57 eV with the supercell's settings. Unless it is said below, a deep level stays put while those edges move, so its depth changes by that edge's shift.", "With r²SCAN, VASP also relaxed the states that are stable or nearly so in a larger supercell, of 224 atoms whose images lie 12.5 Å apart, and corrected them likewise. That changed their energies by −0.30 eV at +4, −0.24 eV at +3, −0.12 eV at +2, −0.20 eV at +1, −0.14 eV at 0, −0.28 eV at −1, −0.49 eV at −2, −0.59 eV at −3 and −0.81 eV at −4. The results include those changes, while the structures and the relaxation that follows a capture are the first cell's. Any other charge takes the change of the nearest one that was repeated. A still larger cell might move (+3/+2), (0/−2), (−2/−4) and the formation energy by up to as much again, either way.", "The level (0/−2) takes more than one electron at once (negative U), and there the charge −1 lies 1.16 eV higher. The level (−2/−4) takes more than one electron at once, but there the charge −3 lies 0.08 eV higher, so near that a negative U isn't shown.", "At a charge of +1 the defect can capture an electron from the conduction-band bottom, which frees 5.97 eV. The atoms then move, by 1.8 amu^½ Å in mass-weighted distance, and give 1.15 eV to phonons, so the emission peaks at 4.82 eV. Of that relaxation, 0.43 eV is the correction for the cell's size, mostly for the ions' polarisation beyond it. The motion and its forces are only those within the cell. By the forces that set off that motion, the phonons' mean energy is 104 meV, and so the Huang–Rhys factor is 11. That makes the band 0.81 eV wide at half its height in the cold, and 0.83 eV at 300 K. The two states' parabolas cross 5.1 eV up, which is the classical barrier to capture without light. Any error in HSE06's gap passes into these energies. Stiff modes rule the phonons' mean energy, so the Huang–Rhys factor is a lower bound. This isn't the light of a transition within Pt's own d or f shells, which wasn't calculated. In our tests of an earlier version of this method in GaN, emission peaks were 0.15 to 0.9 eV too low, or 4 to 26% of its gap.", "Where Pt has a partly filled d or f shell, its levels are less sure, since r²SCAN misplaces such a shell. The search stops at a charge of −4, though the defect may have room for more electrons. So a level may be missing, and the formation energy too high where the Fermi level is high.", "With the Fermi level at the valence-band top, the formation energy is 19.93 eV at a charge of −1. By these runs that charge is never stable.", "The size correction reaches 5.5 eV in the first supercell, so the energy at a charge of +4, +3, +2, −3 and −4 is less sure. Its structure at a charge of −2 and −4 isn't described here, and may differ by bonds that are broken or made. HSE06 often makes so wide a gap too narrow, by a few tenths of an eV or, in the widest, by over 2 eV, so levels may lie further from one edge or both than is given, and one just inside the true gap may be missed. The edges' error also passes into the formation energies of charged states, and of those with a shallow or localised carrier.", "The chemical potentials rest on energies at 0 K in r²SCAN, by our DFT code, of the elements, the host and any competing phases, each relaxed within its symmetry and searched for lower magnetic states in small cells. Those phases were picked from lists of known and predicted crystals by earlier calculations and learned potentials' estimates, so one may have been missed. Unmeasured cells that seem to be only the host with a little of the guest weren't counted."], "on HSE06": ["Our DFT code then relaxed the perfect cell and nine of the defect's structures in HSE06, on the same lattice. The perfect cell's atoms hardly moved. The valence-band top and the gap of 9.56 eV are HSE06's by our DFT code for the crystal's own cell, whose atoms were relaxed likewise, but on a k-mesh and with its symmetry kept. That hardly changed the gap.", "At each structure's end our DFT code searched for a lower electronic state, with the net spin free. The atoms were held in that search, so it can miss a state that is lower only once they have moved. For the states that count it found none more than 0.03 eV lower.", "With r²SCAN, VASP also relaxed the states that are stable or nearly so in a larger supercell, of 224 atoms whose images lie 12.5 Å apart, and corrected them likewise. That changed their energies by −0.30 eV at +4, −0.24 eV at +3, −0.12 eV at +2, −0.20 eV at +1, −0.14 eV at 0, −0.28 eV at −1, −0.49 eV at −2, −0.59 eV at −3 and −0.81 eV at −4. HSE06 wasn't run in that cell, and its energies at those charges are given the same changes. A still larger cell might move a level by up to as much again, either way. Any other charge takes the change of the nearest one that was repeated.", "It takes more than one electron at once (negative U), and there the charge −1 lies 1.27 eV higher. (−2/−4) lies 8.61 eV above the valence-band top and 0.95 eV below the conduction-band bottom. It takes more than one electron at once, but there the charge −3 lies 0.10 eV higher, so near that a negative U isn't shown.", "The defect's own relaxation in HSE06 gained 0.04 eV at +4, 0.04 eV at +3, 0.03 eV at +2, 0.01 eV at +1, 0.03 eV at 0, 0.02 eV at −1, 0.02 eV at −2, 0.02 eV at −3 and 0.03 eV at −4.", "At a charge of +1 the defect can capture an electron from the conduction-band bottom, which frees 6.07 eV. The atoms then move, by 1.8 amu^½ Å in mass-weighted distance, and give 1.18 eV to phonons, so the emission peaks at 4.90 eV. Of that relaxation, 0.43 eV is the correction for the cell's size, mostly for the ions' polarisation beyond it. The motion and its forces are only those within the cell. By the forces that set off that motion, the phonons' mean energy is 102 meV, and so the Huang–Rhys factor is 12. That makes the band 0.81 eV wide at half its height in the cold, and 0.83 eV at 300 K. The two states' parabolas cross 5.1 eV up, which is the classical barrier to capture without light. Any error in HSE06's gap passes into these energies. Stiff modes rule the phonons' mean energy, so the Huang–Rhys factor is a lower bound. This isn't the light of a transition within Pt's own d or f shells, which wasn't calculated. This hybrid's light, as it's calculated here, wasn't checked against measurement.", "Where Pt has a partly filled d or f shell, its levels are less sure, since its starting structures and spins come from semilocal functionals, and a hybrid too can misplace such a shell. The search stops at a charge of −4, though the defect may have room for more electrons. So a level may be missing where the Fermi level is high.", "HSE06 often makes so wide a gap too narrow, by a few tenths of an eV or, in the widest, by over 2 eV, so levels may lie further from one edge or both than is given, and one just inside the true gap may be missed."], "on DD-RSH-CAM": ["Our DFT code then relaxed the perfect cell and nine of the defect's structures in DD-RSH-CAM, on the same lattice. The perfect cell's atoms hardly moved. The valence-band top and the gap of 11.66 eV are DD-RSH-CAM's by our DFT code for the crystal's own cell, whose atoms were relaxed likewise, but on a k-mesh and with its symmetry kept. That narrowed the gap by 0.01 eV. DD-RSH-CAM's share of exact exchange falls from 100% at short range to 34% at long range, which is the inverse of the crystal's electronic permittivity, and is half way between at 0.3 Å.", "At each structure's end our DFT code searched for a lower electronic state, with the net spin free. The atoms were held in that search, so it can miss a state that is lower only once they have moved. For the states that count it found none more than 0.03 eV lower.", "With r²SCAN, VASP also relaxed the states that are stable or nearly so in a larger supercell, of 224 atoms whose images lie 12.5 Å apart, and corrected them likewise. That changed their energies by −0.30 eV at +4, −0.24 eV at +3, −0.12 eV at +2, −0.20 eV at +1, −0.14 eV at 0, −0.28 eV at −1, −0.49 eV at −2, −0.59 eV at −3 and −0.81 eV at −4. DD-RSH-CAM wasn't run in that cell, and its energies at those charges are given the same changes. A still larger cell might move a level by up to as much again, either way. Any other charge takes the change of the nearest one that was repeated.", "As the Fermi level rises through the gap, the defect's charge goes from +4 to +3, then +2, then +1, then 0, then −2, then −4. (+4/+3) lies 3.12 eV above the valence-band top and 8.54 eV below the conduction-band bottom. (+3/+2) lies 3.67 eV above the valence-band top and 7.99 eV below the conduction-band bottom. (+2/+1) lies 4.00 eV above the valence-band top and 7.66 eV below the conduction-band bottom. (+1/0) lies 4.98 eV above the valence-band top and 6.68 eV below the conduction-band bottom. (0/−2) lies 8.27 eV above the valence-band top and 3.40 eV below the conduction-band bottom. It takes more than one electron at once (negative U), and there the charge −1 lies 1.46 eV higher. (−2/−4) lies 10.07 eV above the valence-band top and 1.59 eV below the conduction-band bottom. It takes more than one electron at once (negative U), and there the charge −3 lies 0.12 eV higher.", "That puts (+4/+3) 7.56 eV, (+3/+2) 7.29 eV, (+2/+1) 6.80 eV, (+1/0) 5.97 eV, (0/−2) 2.71 eV and (−2/−4) 0.68 eV below HSE06's conduction-band bottom.", "At a charge of +4, it has 6 O at 1.93 to 2.00 Å and 1 Be at 2.35 Å, and 3 Be atoms have moved 1.0 Å away from it.", "The defect's own relaxation in DD-RSH-CAM gained 0.14 eV at +4, 0.12 eV at +3, 0.07 eV at +2, 0.03 eV at +1, 0.08 eV at 0, 0.03 eV at −1, 0.04 eV at −2, 0.05 eV at −3 and 0.06 eV at −4.", "At a charge of +1 the defect can capture an electron from the conduction-band bottom, which frees 6.68 eV. The atoms then move, by 1.7 amu^½ Å in mass-weighted distance, and give 1.25 eV to phonons, so the emission peaks at 5.44 eV. Of that relaxation, 0.44 eV is the correction for the cell's size, mostly for the ions' polarisation beyond it. The motion and its forces are only those within the cell. By the forces that set off that motion, the phonons' mean energy is 104 meV, and so the Huang–Rhys factor is 12. That makes the band 0.85 eV wide at half its height in the cold, and 0.86 eV at 300 K. The two states' parabolas cross 5.9 eV up, which is the classical barrier to capture without light. Any error in DD-RSH-CAM's gap passes into these energies. Stiff modes rule the phonons' mean energy, so the Huang–Rhys factor is a lower bound. This isn't the light of a transition within Pt's own d or f shells, which wasn't calculated. This hybrid's light, as it's calculated here, wasn't checked against measurement.", "Where Pt has a partly filled d or f shell, its levels are less sure, since its starting structures and spins come from semilocal functionals, and a hybrid too can misplace such a shell. The search stops at a charge of −4, though the defect may have room for more electrons. So a level may be missing where the Fermi level is high.", "In our tests on oxides of Zn, Cd or main-group metals, DD-RSH-CAM's gap was usually wider than the measured one, in nine of them by 0.7 eV on average. So this gap may be too wide, and levels may lie nearer one edge or both than is given."]}, "run_times": ["HSE06 single point, with a search for lower states, in our DFT code, 2 runs (104 to 105 atoms): 123 to 206 s each on 8 vCPUs (AMD EPYC, Intel Xeon).", "HSE06 relaxation, with a search for lower states, in our DFT code, 11 runs (104 to 105 atoms): 61 to 1,921 s each on 8 vCPUs (AMD EPYC, Intel Xeon).", "HSE06 band edges of the host in our DFT code, 2 runs (4 atoms): 5 to 6 s each on 16 vCPUs (AMD EPYC).", "HSE06 relaxation of the host's own cell in our DFT code (4 atoms): 7 s on 8 vCPUs (AMD EPYC).", "DD-RSH-CAM single point, with a search for lower states, in our DFT code, 2 runs (104 to 105 atoms): 201 to 230 s each on 8 vCPUs (AMD EPYC, Intel Xeon).", "DD-RSH-CAM relaxation, with a search for lower states, in our DFT code, 11 runs (104 to 105 atoms): 119 to 2,406 s each on 8 vCPUs (AMD EPYC, Intel Xeon).", "DD-RSH-CAM band edges of the host in our DFT code (4 atoms): 6 s on 16 vCPUs (AMD EPYC).", "DD-RSH-CAM relaxation of the host's own cell in our DFT code (4 atoms): 14 s on 8 vCPUs (AMD EPYC).", "DD-RSH-CAM band edges of the host in our DFT code (4 atoms): 28 s on 8 vCPUs (Intel Xeon).", "HSE06 single point of a reference in our DFT code (1 atoms): 17 s on 8 vCPUs (AMD EPYC).", "r²SCAN single point, with a search for lower states, in our DFT code, 8 runs (104 to 105 atoms): 35 to 66 s each on 8 vCPUs (AMD EPYC, Intel Xeon).", "r²SCAN single point of a reference in our DFT code (1 atoms): 3 s on 8 vCPUs (AMD EPYC).", "G₀W₀ of the host in our DFT code (4 atoms): 6 s on 16 vCPUs (Intel Xeon).", "G₀W₀ of a doped supercell in our DFT code, 5 runs (105 atoms): 39 to 121 s each on 16 vCPUs (AMD EPYC)."]}